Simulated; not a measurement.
{"formula": "K7BaY2B15O30", "space_group": "R32", "property": "point defect", "of": {"defect": "La on Ba's site"}, "method": {"name": "HSE06 supercell at one k-point, with the atoms held where r²SCAN left them after a search in PBEsol, and corrected for its size", "program": "VASP 6.6.1, with our DFT code for the band gap and the permittivities, and pydefect 0.10.1 for the correction"}, "notes": ["Charges from +1 to −1 were calculated, in a supercell of 110 atoms whose images lie 13.0 Å apart. There, at one mean-value k-point, away from Γ, VASP relaxed ten defect structures with PBEsol, and then, with r²SCAN, the best at each charge that the defect held. A relaxation stops, often at its first step in the second functional, once it is predicted to gain under 4 meV more in the first or 8 meV in the second, and that gain is counted. One that runs out of steps may have up to 50 meV left. The size correction (after Kumagai and Oba) uses a static permittivity of 6.3 to 7.7 by axis.", "Only the nearest neighbours are listed, so longer bonds may be left out.", "The remaining notes are on the crystal's structure and ground state.", "The gap in r²SCAN is typically 20 to 30% too narrow, by our tests."], "caution": "Some of these results are doubtful; see the notes after them.", "values": {"host_band_gap_eV": 6.18, "stable_charges": null, "transition_levels": [{"charges": "+1/0", "above_valence_band_eV": null, "below_conduction_band_eV": null}]}, "structure": {"cell": {"a": 13.005, "c": 15.849}, "sites": [["K", "3a", 0, 0, 0], ["K", "9d", 0.4888, 0, 0], ["K", "9e", 0.4656, 0, 0.5], ["Ba", "3b", 0, 0, 0.5], ["Y", "6c", 0, 0, 0.2685], ["B", "9d", 0.7484, 0, 0], ["B", "18f", 0.0795, 0.544, 0.2874], ["B", "18f", 0.1006, 0.8711, 0.1297], ["O", "18f", 0.005, 0.8167, 0.0756], ["O", "18f", 0.0082, 0.4746, 0.2203], ["O", "18f", 0.0364, 0.5974, 0.3406], ["O", "18f", 0.0367, 0.1455, 0.6314], ["O", "18f", 0.0639, 0.1671, 0.1955]], "relaxed_in": "r²SCAN", "starting_structure": "a measured one from the Crystallography Open Database"}, "ground_state": {"method": "r²SCAN", "program": "our DFT code", "energy_above_hull_meV_per_atom": 4, "magnetic_order": "none"}, "notes_on_the_results": {"notes": ["VASP then ran HSE06 on three of the defect's structures and on the perfect cell, with the atoms held. Those are the states that were stable in r²SCAN or might become so, with any other spin that lay lowest in PBEsol but that neither of the two could hold, and the hybrid hasn't tested any other charge. The valence-band top is the perfect cell's highest level, moved by r²SCAN's step from its k-point to the true top, and the gap of 6.2 eV is HSE06's by our DFT code.", "The study in r²SCAN has these doubts. At a charge of 0 the electron settles on La, whose empty 4f levels r²SCAN puts too low, so that charge's energy and levels aren't settled. The hybrid ran only on its structures, so a level beside a charge of 0 isn't settled here either.", "As the Fermi level rises through the gap, the defect's charge seems to go from +1 to 0. (+1/0) isn't settled, and came out 5.54 eV above the valence-band top and 0.64 eV below the conduction-band bottom. No negative state was found to be stable in the gap (though the crossing (0/−1) lies only 0.20 eV inside the conduction band).", "Counting from the valence-band top, the study from r²SCAN's energies, in the same gap, has (+1/0) at 5.37 eV. Not all of that study's levels are settled.", "At a charge of +1, it has 6 O at 2.46 Å, where Ba had 6 O at 2.69 Å. At a charge of 0, with one unpaired electron and 54% of the atoms' spin on one La, it has 6 O at 2.48 to 2.57 Å, where Ba had 6 O at 2.69 Å.", "Where La has a partly filled d or f shell, its levels are less sure, since its structures and spins come from semilocal functionals, and a hybrid too can misplace such a shell. At a charge of −1 the extra electrons spread widely from each of the search's usual starting structures that settled in PBEsol, whose conduction band lies too low. So three distorted starting structures were relaxed again at a k-point where that band lies 0.30 eV higher. The lowest structure that kept those electrons localised was relaxed in r²SCAN at the usual k-point, and kept them there too.", "HSE06 often makes so wide a gap too narrow, by a few tenths of an eV or, in the widest, by over 2 eV, so levels may lie further from one edge or both than is given, and one just inside the true gap may be missed."], "on_the_method": {"known_error": "Twenty donors' levels were 0.13 eV from measured ones on average, but the eight deeper than 0.1 eV were 0.3 off and the worst 1.2."}}, "run_times": {"this_property": ["Our DFT code, r²SCAN single point (55 atoms, 3×3×3 k-mesh): 13 s on 16 vCPUs (Intel Xeon).", "Our DFT code, HSE06 single point (55 atoms, 2×2×2 k-mesh): 1.7 min on 16 vCPUs (AMD EPYC).", "Our DFT code, r²SCAN single point with band energies (55 atoms, 32 k-points, bands at 4 k-points): 26 s on 16 vCPUs (Intel Xeon).", "Our DFT code, r²SCAN DFPT Γ-point phonons, permittivity and Born charges with their ground state (55 atoms, 3×3×3 k-mesh, further k-points of its own for the field's response): 8.7 min on 16 vCPUs (Intel Xeon).", "pydefect, finite-size charge corrections, 12 runs: 2 to 3 s each on 4 vCPUs, summing to 26 s.", "Its runs, timed or not, include those on the perfect crystal, and the semilocal search for the defect's structures."]}}